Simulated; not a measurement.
{"formula": "CaZnSi2", "space_group": "Cmcm", "property": "relaxed structure and formation energy", "method": {"name": "r²SCAN", "program": "dft", "known_error": "On alloys and other crystals with few anions or none in our tests, it missed measured formation enthalpies by 0.05 eV per atom and volumes by 1.5% on average. Its competing phases and elements may have used any of our builds. Put on one zero, their energies agreed within 0.13 meV per atom in nine of ten, but about one magnetic run in fifty ended in another state."}, "notes": ["A learned potential took the relaxation's first steps, and DFT finished it. No distortion of lower symmetry was looked for, except any that an order of spins or orbitals brings, so the crystal may be unstable against one.", "The hull is built from a list of measured and predicted phases of these elements, in the same method. Most of those were relaxed by a learned potential and then loosely by DFT, which in a few left the potential's cell as it was.", "The states at the Fermi level are averaged over about 0.1 eV.", "A label such as Si1 counts that element's sites, in the structure's order.", "The formation energy is relative to fcc Ca, hcp Zn and diamond Si.", "Our list of phases has no other structure of this formula, so none was compared."], "structure": {"cell": {"a": 4.375, "b": 17.323, "c": 4.014}, "sites": [["Ca", "4c", 0, 0.1005, 0.25], ["Zn", "4c", 0, 0.3283, 0.25], ["Si", "4c", 0, 0.4649, 0.25], ["Si", "4c", 0, 0.7532, 0.25]], "relaxed_in": "r²SCAN", "before_relaxation": {"source": "a calculated one from the Alexandria database", "space_group": "Cmcm", "cell": {"a": 4.421, "b": 17.475, "c": 4.018}, "sites": [["Ca", "4c", 0, 0.0995, 0.25], ["Zn", "4c", 0, 0.3286, 0.25], ["Si", "4c", 0, 0.4651, 0.25], ["Si", "4c", 0, 0.7543, 0.25]]}}, "values": {"formation_energy_eV_per_atom": -0.312, "energy_above_hull_meV_per_atom": 89, "cohesive_energy_eV_per_atom": 3.53, "band_gap_eV": 0.0, "states_at_fermi_level_per_eV_per_atom": 0.26, "unenhanced_sommerfeld_coefficient_mJ_per_K2_per_mol_of_atoms": 0.62, "density_g_per_cm3": 3.53, "volume_Å3_per_atom": 19.01, "magnetic_order": "none", "dimensions_of_bonding": 3, "is_polar": false, "nearest_neighbours_Å": {"Si–Si": 2.35, "Zn–Si": 2.37, "Ca–Si": 3.18}, "neighbours": {"Ca": "10 Si at 3.18 to 3.43 Å and 4 Zn at 3.21 Å", "Zn": "5 Si (1 at 2.37, 2 at 2.45 and 2 at 2.54 Å) and 4 Ca at 3.21 Å", "Si1": "2 Si at 2.35 Å, 1 Zn at 2.37 Å and 6 Ca (4 at 3.18 and 2 at 3.21 Å)", "Si2": "4 Zn (2 at 2.45 and 2 at 2.54 Å), 4 Si at 2.97 Å and 4 Ca (2 at 3.23 and 2 at 3.43 Å) [distorted cuboctahedron]"}, "lowest_mixture_of_other_formulas": [{"formula": "Ca3Zn2Si4", "space_group": "P-62m", "share_of_atoms": 0.614, "formation_energy_eV_per_atom": -0.519, "structure_is_from": "our own calculations"}, {"formula": "Ca2Zn5Si3", "space_group": "P4mm", "share_of_atoms": 0.227, "formation_energy_eV_per_atom": -0.361, "structure_is_by_analogy": true}, {"formula": "Si", "share_of_atoms": 0.159}], "energy_above_that_mixture_meV_per_atom": 89}, "notes_on_the_results": {"notes": ["No moments survive from a start with parallel spins.", "Its electrons could fill whole bands, but these overlap the next by at least 1.61 eV."]}, "run_times": {"relaxation_and_ground_state": ["The learned potential PET-MAD, first guess at the structure, which DFT may not use (8 atoms): 12 s on 4 vCPUs (AMD EPYC).", "r²SCAN single point, 4 runs (8 atoms): from 8 s (192 k-points, light settings) to 28 s (576 k-points) on 4 vCPUs (Intel Xeon), summing to 68 s.", "r²SCAN relaxation, 2 runs (8 atoms): 10 s (270 k-points, 5 steps) and 12 s (576 k-points, 7 steps) on 16 vCPUs (Intel Xeon).", "r²SCAN single point with band energies (8 atoms, 270 k-points, bands at 254 k-points): 7 s on 16 vCPUs (Intel Xeon).", "Together these used 13 vCPU-minutes."]}}